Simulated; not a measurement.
{"formula": "Y3Rh3Zn", "space_group": "Cmcm", "property": "orbital make-up of the electronic states", "method": {"name": "r²SCAN, with Löwdin's projections of the states", "program": "our DFT code", "known_error": "In our tests on 61 crystals, our DFT code and VASP agreed within 0.05 eV on a centre and 1 point on a share nine times in ten, but another choice of orbitals often changes a share by 10 to 60% of itself, and typically moves a centre by 0.1 eV, or by 0.3 for an early metal's d and 0.7 for a metal's p."}, "notes": ["Our DFT code projects the states on free atoms' orbitals, made orthogonal by Löwdin's method, and our own script averages over energy, so counts and shares are approximate.", "A shell's centre is the mean energy of the middle 80% of its filled states, over all its element's atoms, and its marks are the means around their 10% and 90% points. Its count includes its share of the bonds, so a formally empty shell has one too.", "In our tests against measurement (in arXiv:1505.05245 and arXiv:2007.11150), r²SCAN put the d states of Zn and Cd 1.6 to 3.2 eV too high.", "Energies are from the Fermi level, and states are counted down to −12 eV, or −17 for Y 4d and Zn 3d. A shell may have gaps between its marks, so its centre is a mean and needn't be a level. Weight in a distant band can pull a mark far out, and the centre too.", "Densities of states are of both spins, and are converged to about 5%, except beside narrow peaks and in dips. Those at the Fermi level are averaged over about 0.1 eV, so beside a steep edge they take in its tail.", "The rest of the states lies in shells that aren't named, such as most elements' outer s, or in no orbital, as between the atoms. Most metals' empty p shells aren't projected on, so their neighbours' counts and shares take in part of that weight.", "The d shell of Y is wide enough to take in part of the neighbours' states, so its weight in the filled states and at the Fermi level can be too high."], "structure": {"cell": {"a": 4.086, "b": 10.17, "c": 13.648}, "sites": [["Y", "4c", 0, 0.0244, 0.25], ["Y", "8f", 0, 0.3027, 0.1034], ["Rh", "4c", 0, 0.7475, 0.25], ["Rh", "8f", 0, 0.4091, 0.5893], ["Zn", "4a", 0, 0, 0]], "relaxed_in": "r²SCAN", "starting_structure": "a calculated one from the Alexandria database"}, "values": {"filled_shells": {"Y 4d": {"electrons_per_atom": 2.0, "centre_eV": -2.3, "lower_mark_eV": -4.0, "upper_mark_eV": -0.4}, "Rh 4d": {"electrons_per_atom": 8.5, "centre_eV": -2.38, "lower_mark_eV": -3.5, "upper_mark_eV": -1.1}, "Zn 3d": {"electrons_per_atom": 9.9, "centre_eV": -7.18, "lower_mark_eV": -7.3, "upper_mark_eV": -7.0}}, "states_at_the_fermi_level_per_eV_per_atom": 0.6, "mean_states_per_eV_per_atom_in_ranges_from_the_fermi_level": {"−1.5 to 0 eV": 0.7, "−0.3 to 0 eV": 0.53, "0 to 0.3 eV": 0.54, "0 to 1.5 eV": 0.68}, "shares_at_the_fermi_level_percent": {"Y 4d": 48, "Rh 4d": 27, "the rest": 24}, "states_at_the_fermi_level_per_eV_per_atom_of_its_element": {"Y 4d": 0.68, "Rh 4d": 0.38, "Zn 3d": 0.014}}, "ground_state": {"method": "r²SCAN", "program": "our DFT code", "energy_above_hull_meV_per_atom": 25, "magnetic_order": "none"}, "notes_on_the_results": {"notes": ["Within 1.5 eV of the Fermi level the density of states, per eV and atom and averaged over about 0.1 eV, is highest (1.42) at the lower end of that range. Within 1.5 eV of the Fermi level it is lowest (0.39) at −0.85 eV."]}, "run_times": {"this_property": ["Our DFT code, r²SCAN single point with density of states (14 atoms, 243 k-points, 1,445-point k-mesh for the density of states): 46 s on 16 vCPUs (AMD EPYC)."]}}